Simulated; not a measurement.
{"formula": "MgInBi", "space_group": "Pnma", "property": "orbital make-up of the electronic states", "method": {"name": "r²SCAN+rVV10, with Löwdin's projections of the states", "program": "our DFT code", "known_error": "In our tests on 61 crystals, our DFT code and VASP agreed within 0.05 eV on a centre and 1 point on a share nine times in ten, but another choice of orbitals often changes a share by 10 to 60% of itself, and typically moves a centre by 0.1 eV, or by 0.3 for an early metal's d and 0.7 for a metal's p."}, "notes": ["Our DFT code projects the states on free atoms' orbitals, made orthogonal by Löwdin's method, and our own script averages over energy, so counts and shares are approximate.", "A shell's centre is the mean energy of the middle 80% of its filled states, over all its element's atoms, and its marks are the means around their 10% and 90% points. Its count includes its share of the bonds, so a formally empty shell has one too.", "Energies are from the Fermi level, and states are counted down to −17 eV. A shell may have gaps between its marks, so its centre is a mean and needn't be a level. Weight in a distant band can pull a mark far out, and the centre too.", "Densities of states are of both spins, and are converged to about 5%, except beside narrow peaks and in dips. Those at the Fermi level are averaged over about 0.1 eV, so beside a steep edge they take in its tail.", "The rest of the states lies in shells that aren't named, such as most elements' outer s, or in no orbital, as between the atoms. Most metals' empty p shells aren't projected on, so their neighbours' counts and shares take in part of that weight.", "These states are calculated without spin–orbit coupling, which would split Bi 6p and In 5p."], "structure": {"cell": {"a": 8.158, "b": 4.921, "c": 8.38}, "sites": [["Mg", "4c", 0.1252, 0.25, 0.0688], ["In", "4c", 0.0084, 0.25, 0.6943], ["Bi", "4c", 0.2504, 0.25, 0.403]], "relaxed_in": "r²SCAN+rVV10", "starting_structure": "a calculated one from the Alexandria database"}, "values": {"filled_shells": {"In 5s": {"electrons_per_atom": 1.7, "centre_eV": -4.56, "lower_mark_eV": -6.8, "upper_mark_eV": -0.9}, "In 5p": {"electrons_per_atom": 1.7, "centre_eV": null, "lower_mark_eV": null, "upper_mark_eV": -0.9}, "Bi 6s": {"electrons_per_atom": 1.8, "centre_eV": -11.24, "lower_mark_eV": -11.8, "upper_mark_eV": -7.1}, "Bi 6p": {"electrons_per_atom": 4.0, "centre_eV": -2.93, "lower_mark_eV": -6.0, "upper_mark_eV": -1.0}}, "states_at_the_fermi_level_per_eV_per_atom": 0.19, "mean_states_per_eV_per_atom_in_ranges_from_the_fermi_level": {"−1.5 to 0 eV": 0.35, "−0.3 to 0 eV": 0.17, "0 to 0.3 eV": 0.29, "0 to 1.5 eV": 0.41}, "shares_at_the_fermi_level_percent": {"In 5p": 45, "Bi 6p": 19, "In 5s": 11, "Bi 6s": 10, "the rest": 15}, "states_at_the_fermi_level_per_eV_per_atom_of_its_element": {"In 5s": 0.06, "In 5p": 0.25, "Bi 6s": 0.054, "Bi 6p": 0.11}}, "ground_state": {"method": "r²SCAN+rVV10", "program": "our DFT code", "energy_above_hull_meV_per_atom": 59, "magnetic_order": "none"}, "notes_on_the_results": {"notes": ["Part of In 5p lies far down, among the s bands, which pull its lower mark down to −10.6 eV, and can pull its centre too, which comes out at −3.67 eV, so neither is given as a value.", "Within 1.5 eV of the Fermi level the density of states, per eV and atom and averaged over about 0.1 eV, is highest (0.60) at the lower end of that range. Within 1.5 eV of the Fermi level it is lowest (0.17) at −0.10 eV."]}, "run_times": {"this_property": ["Our DFT code, r²SCAN+rVV10 single point with density of states (12 atoms, 175 k-points, 896-point k-mesh for the density of states): 44 s on 16 vCPUs (AMD EPYC)."]}}